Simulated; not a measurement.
{"compound": "Mg2(C9H20NSi)4", "formula": "C36H80Mg2N4Si4", "g_per_mol": 730.0, "ligands_with_charges_guessed_from_their_bond_lengths": {"C9H20NSi": "C[Si](C)(C)[N-]C1CCCCC1, bound 2 by 1 N, 2 by 1 N to 2 metal atoms"}, "crystal": "The start is a measured structure (at 100 K, Tang et al., 2005, doi:10.1021/om049203c; COD 4075714). As it's used here, it's in P-1 and is made of molecules, with 1 C36H80Mg2N4Si4 in a primitive cell.", "method": "Plane-wave PAW DFT in VASP 6.6.1, at 520 eV, without spin–orbit coupling. rev-vdW-DF2 relaxed the crystal, with its cell and in its starting symmetry unless a mode at Γ proved clearly unstable, and the free molecule. r²SCAN-D4, r²SCAN+rVV10 and, in all but the dearest crystals, PBE0-D4 are single points on those structures. The compound is taken to stay this crystal and to evaporate whole: melting, other crystal forms, the loss of a ligand and decomposition weren't calculated, so a value doesn't show that it can be sublimed. Each molecule is in a cube that keeps it over 9 Å from its images, with a dipole correction. The crystal's k-mesh is 2×2×2 for its energies, in a primitive cell of 9.7×10.1×11.6 Å, and repeats over at least 10.5 Å for its relaxation. PBE0's exact exchange is cut off at 7 Å in both phases. No other size of molecule was tried in the vapour. Every method shares rev-vdW-DF2's harmonic vibrations. The crystal has no thermal expansion or disorder, which overstates the entropy of sublimation and the pressure. The gas is ideal, with one conformer and any mirror image. Above its melting point the real pressure is the liquid's, which is lower. The vibrations come from finite differences, of 0.007 Å in the gas and 0.007 Å in the crystal, in a cell of 252 atoms at one k-point, with Phonopy and no dipole–dipole correction. Imaginary modes count as real, and none as under 8 cm⁻¹. By our own approximation, each group that can turn has a weak further spring, so that its entropy tends to a free rotor's and doesn't grow without limit.", "known_errors": ["In a check against measurements, rev-vdW-DF2 met our marks for enthalpies and temperatures, but missed our mark for changes between like compounds. They're mostly halides, carbonyls, cyclopentadienyls and β-diketonates, with no amide or alkoxide. Some vibrations, single points and gases' shapes were redone after its first scores.", "On 69 measured crystals the enthalpy's mean error was 13% in rev-vdW-DF2, 13% in r²SCAN-D4, 19% in r²SCAN+rVV10 and 11% in PBE0-D4, with biases of +8%, +3%, +17% and +3%. Part of that is the measurements', as two of one compound differ by 13% on average, in the 39 that have several. In rev-vdW-DF2 the change between 92 like pairs was off by 14 kJ/mol (81% of its mean size), with the right sign in 40 of the 53 changes of 10 kJ/mol or more.", "On 29, the kelvins at which a measured pressure is reached were off by 8%, 12%, 8% and 12%, in that order of methods, and the pressures by a mean 1.0, 1.6, 1.0 and 1.7 powers of ten. For the 16 metal-organics, hypothetical packings included, log10 of the calculated pressure over the measured one averaged +1.2, +1.9, +0.1 and +2.4, and 9 M(acac)3's entropies of sublimation were 12 to 20% too high, which r²SCAN+rVV10's high enthalpies offset.", "Hypothetical packings were off by 24% in 25 enthalpies and 15% in 6 temperatures, in rev-vdW-DF2. The worst temperature, ZrBr4's, was off by -44%.", "A second DFT program, our DFT code, repeated 44 early crystals' static energies on the same structures. It differed by a mean 1.5% in r²SCAN+rVV10, but was always lower in rev-vdW-DF2: by 4 to 7% for compounds with carbon, and by up to 18% for halides.", "In small crystals, 680 eV (six tested) or finer grids (five) moved the static energies by 0.6% at most. Another 3 Å on the least vacuum and the mesh's least repeat (eleven) moved them by up to 0.3%, or 2% in SbI3. A larger cell for the vibrations moved six crystals' entropies by up to 1.6%, and their lowest optical modes by up to 7%, but in 39 whose first cell had forces of over 0.04 eV/Å it moved the entropy by up to 6%, and in 17 of those a low mode by 10 to 58%. ", "For a random 30 early molecules of over 35 atoms, a longer search of the gas's shapes, from another seed, gained at most 0.6 kJ/mol (0.3% of the static energy). "], "spin": {"net_unpaired_electrons": "0", "about": "No other spin of the crystal's own molecule was calculated. The monomer's spin was chosen separately."}, "sublimation": [{"change": "Mg2(C9H20NSi)4, crystal → Mg2(C9H20NSi)4, gas", "static_energy_kJ_per_mol": {"rev-vdW-DF2": 210.9, "r²SCAN-D4": 178.7, "r²SCAN+rVV10": 211.0, "PBE0-D4": 172.3, "range": "38.7 kJ/mol, 20% of their mean size"}, "enthalpy_at_298_K_kJ_per_mol": {"rev-vdW-DF2": 210.3, "r²SCAN-D4": 178.1, "r²SCAN+rVV10": 210.4, "PBE0-D4": 171.7, "range": "38.7 kJ/mol, 20% of their mean size"}, "entropy_at_298_K_and_1_bar_J_per_mol_K": 292, "zero_point_change_kJ_per_mol": -0.1}, {"change": "1/2 Mg2(C9H20NSi)4, crystal → MgC18H40N2Si2 (the monomer), gas", "static_energy_kJ_per_mol": {"rev-vdW-DF2": 207.4, "r²SCAN-D4": 195.2, "r²SCAN+rVV10": 214.0, "PBE0-D4": 193.2, "range": "20.8 kJ/mol, 10% of their mean size"}, "enthalpy_at_298_K_kJ_per_mol": {"rev-vdW-DF2": 201.2, "r²SCAN-D4": 189.0, "r²SCAN+rVV10": 207.8, "PBE0-D4": 187.0, "range": "20.8 kJ/mol, 11% of their mean size"}, "entropy_at_298_K_and_1_bar_J_per_mol_K": 320, "zero_point_change_kJ_per_mol": -8.7}], "vapour_pressure_over_the_crystal": {"°C": [25, 225, 275, 325], "log10_Pa": {"r²SCAN-D4": [-10.8, 2.0, 3.7, 5.2], "r²SCAN+rVV10": [-14.7, -0.2, 1.8, 3.4], "PBE0-D4": [-9.8, 4.1, 5.5]}, "K_at_which_it_is_133_Pa_(1_Torr)": {"rev-vdW-DF2": 540, "r²SCAN-D4": 502, "r²SCAN+rVV10": 558, "PBE0-D4": 491, "range": "67 K, 13% of their mean size"}, "share_of_the_molecules_there": {"Mg2(C9H20NSi)4": {"rev-vdW-DF2": 0.0046, "r²SCAN-D4": 0.32, "r²SCAN+rVV10": 0.02, "PBE0-D4": 0.6}, "MgC18H40N2Si2 (the monomer)": {"rev-vdW-DF2": 1.0, "r²SCAN-D4": 0.68, "r²SCAN+rVV10": 0.98, "PBE0-D4": 0.4}}}, "parts_of_the_first_static_energy_kJ_per_mol": {"parting_the_rigid_molecules_in_rev-vdW-DF2": 221.7, "their_relaxing_in_the_gas_in_rev-vdW-DF2": -10.8, "the_D4_term_of_r²SCAN-D4": 135.7, "the_D4_term_of_PBE0-D4": 208.2}, "in_rev-vdW-DF2": {"mean_bonds_Å": {"measured": {"Mg–N": 2.069, "Mg to Mg (bridged, and perhaps no bond)": 2.935}, "relaxed_crystal": {"Mg–N": 2.075, "Mg to Mg (bridged, and perhaps no bond)": 2.938}, "gas": {"Mg–N": 2.069, "Mg to Mg (bridged, and perhaps no bond)": 2.887}}, "crystal": {"density_g_per_cm3": 1.122, "short_contacts_between_molecules_Å": {"H···H": 2.18, "C···H": 2.8, "C···C": 3.61}, "lowest_optical_modes_at_Γ_cm-1": "32 39 40 40 49 53 55 56 60 63 69 70", "space_group": "P-1", "hall_symbol": "-P 1", "cell_Å_and_degrees": [9.656, 10.135, 11.63, 87.38, 77.417, 76.508], "fractional_sites": "Si 0.0486 0.2504 0.3190; Si 0.7977 0.8273 0.1209; Mg 0.9784 0.0820 0.1061; N 0.9324 0.1948 0.2503; N 0.9602 0.8835 0.0790; C 0.4765 0.3177 0.4439; C 0.3962 0.6872 0.1272; C 0.5287 0.3917 0.3306; C 0.5578 0.1682 0.4401; C 0.2840 0.7554 0.2342; C 0.3254 0.6150 0.0512; C 0.6948 0.3742 0.3031; C 0.7233 0.1538 0.4117; C 0.1543 0.8526 0.1968; C 0.1960 0.7128 0.0145; C 0.7737 0.2227 0.2941; C 0.0819 0.7839 0.1192; C 0.0388 0.4402 0.3097; C 0.2438 0.1653 0.2492; C 0.0303 0.2120 0.4819; C 0.6427 0.9618 0.0843; C 0.8183 0.6618 0.0434; C 0.7438 0.7931 0.2827; H 0.3575 0.3267 0.4600; H 0.4961 0.3680 0.5195; H 0.4447 0.7645 0.0731; H 0.4865 0.6150 0.1563; H 0.4968 0.3506 0.2559; H 0.4732 0.5004 0.3378; H 0.5234 0.1186 0.5246; H 0.5273 0.1143 0.3720; H 0.3345 0.8103 0.2877; H 0.2435 0.6765 0.2919; H 0.2874 0.5299 0.1011; H 0.4053 0.5708 0.9718; H 0.7266 0.4217 0.3743; H 0.7319 0.4266 0.2208; H 0.7546 0.2012 0.4830; H 0.7820 0.0462 0.4078; H 0.0727 0.9001 0.2744; H 0.1965 0.9358 0.1453; H 0.2401 0.7917 0.9578; H 0.1442 0.6602 0.9607; H 0.7250 0.1790 0.2297; H 0.0397 0.7031 0.1739; H 0.1293 0.4641 0.3428; H 0.0463 0.4773 0.2184; H 0.9361 0.4989 0.3636; H 0.2723 0.0582 0.2759; H 0.3172 0.2176 0.2802; H 0.2700 0.1695 0.1522; H 0.0249 0.1056 0.5017; H 0.1262 0.2296 0.5107; H 0.9331 0.2781 0.5362; H 0.5409 0.9265 0.1133; H 0.6524 0.9864 0.9902; H 0.6270 0.0569 0.1333; H 0.8942 0.5799 0.0795; H 0.7133 0.6319 0.0569; H 0.8617 0.6660 0.9478; H 0.7176 0.8856 0.3368; H 0.6455 0.7511 0.2984; H 0.8287 0.7177 0.3150"}, "gas": {"Mg2(C9H20NSi)4": {"search": "The learned potential OrbMol-v2 relaxed 64 shaken starts, with any groups turned, and no other isomer tried. DFT relaxed the shape that it has in the crystal's start, and the potential's lowest. The second ended lower, by 3.6 kJ/mol.", "ligand_atoms_at_bonding_distance": "Mg has 3 N (×2)", "dipole_D": 0.92, "symmetry_within_0.3_Å": {"symmetry_number": 1, "is_chiral": true}, "lowest_modes_cm-1": "13 23 25 32 33 34 40 41 46 47 51 58", "structure_Å": "Si 3.693 2.841 -0.190; Si -2.645 -3.286 2.379; Si -2.353 1.640 -0.552; Si 2.257 -1.697 1.708; Mg 1.008 1.116 0.090; Mg -0.818 -0.989 0.844; N 2.157 2.418 -0.829; N -2.146 -2.438 0.968; N -1.059 1.090 0.516; N 1.279 -0.952 0.445; C 1.451 4.355 -4.697; C -4.051 -4.244 -2.548; C -0.614 2.120 4.745; C 1.866 -1.482 -3.879; C 1.938 2.902 -4.659; C 0.527 4.661 -3.514; C -2.533 -4.037 -2.530; C -4.766 -3.105 -1.817; C -0.159 3.134 3.691; C -1.884 1.388 4.301; C 0.493 -1.759 -3.264; C 2.980 -1.935 -2.932; C 2.596 2.571 -3.315; C 1.205 4.319 -2.183; C -2.015 -3.868 -1.098; C -4.241 -2.945 -0.385; C 0.010 2.474 2.317; C -1.698 0.739 2.925; C 0.379 -1.121 -1.877; C 2.838 -1.302 -1.543; C 1.646 2.843 -2.134; C -2.720 -2.712 -0.359; C -1.255 1.743 1.856; C 1.468 -1.590 -0.906; C 3.628 2.439 1.663; C 4.174 4.668 -0.321; C 5.165 1.874 -0.900; C -1.444 -2.911 3.794; C -4.348 -2.784 3.052; C -2.661 -5.174 2.211; C -2.224 0.961 -2.306; C -4.024 1.106 0.143; C -2.357 3.519 -0.726; C 1.939 -3.558 1.741; C 1.785 -0.948 3.376; C 4.133 -1.463 1.593; H 0.939 4.564 -5.652; H 2.327 5.029 -4.653; H -4.417 -4.327 -3.585; H -4.291 -5.202 -2.049; H 0.192 1.382 4.912; H -0.782 2.625 5.710; H 1.966 -0.398 -4.072; H 1.956 -1.988 -4.854; H 1.074 2.226 -4.814; H 2.638 2.709 -5.489; H 0.220 5.721 -3.529; H -0.402 4.065 -3.616; H -2.289 -3.130 -3.118; H -2.021 -4.878 -3.029; H -5.855 -3.277 -1.805; H -4.604 -2.159 -2.370; H 0.784 3.617 3.997; H -0.912 3.939 3.604; H -2.724 2.105 4.243; H -2.174 0.626 5.043; H -0.314 -1.384 -3.917; H 0.342 -2.851 -3.168; H 2.948 -3.038 -2.836; H 3.968 -1.687 -3.352; H 3.503 3.194 -3.188; H 2.930 1.520 -3.286; H 2.095 4.959 -2.048; H 0.541 4.526 -1.326; H -2.180 -4.800 -0.527; H -0.924 -3.693 -1.089; H -4.476 -3.860 0.190; H -4.750 -2.110 0.125; H 0.310 3.220 1.558; H 0.840 1.733 2.402; H -0.907 -0.038 3.028; H -2.619 0.224 2.601; H -0.632 -1.333 -1.478; H 0.450 -0.018 -2.004; H 2.958 -0.203 -1.613; H 3.644 -1.663 -0.889; H 0.719 2.255 -2.362; H -2.572 -1.810 -1.007; H -2.054 2.513 1.804; H 1.360 -2.694 -0.814; H 4.636 2.494 2.106; H 2.988 3.155 2.205; H 3.255 1.421 1.873; H 4.353 4.978 -1.363; H 5.107 4.852 0.238; H 3.393 5.324 0.096; H 5.311 2.084 -1.972; H 6.099 2.145 -0.379; H 5.028 0.786 -0.794; H -1.721 -3.537 4.659; H -1.494 -1.865 4.138; H -0.398 -3.149 3.547; H -4.419 -1.688 3.161; H -5.175 -3.103 2.400; H -4.518 -3.229 4.047; H -1.669 -5.555 1.919; H -3.388 -5.528 1.462; H -2.931 -5.640 3.174; H -3.052 1.409 -2.882; H -2.340 -0.131 -2.376; H -1.289 1.247 -2.814; H -4.245 1.585 1.112; H -4.839 1.377 -0.548; H -4.059 0.015 0.298; H -3.244 3.836 -1.300; H -2.388 4.050 0.238; H -1.468 3.869 -1.272; H 0.863 -3.796 1.693; H 2.347 -4.005 2.663; H 2.429 -4.064 0.893; H 2.028 0.125 3.439; H 2.388 -1.455 4.149; H 0.733 -1.085 3.665; H 4.608 -2.188 0.915; H 4.570 -1.623 2.594; H 4.424 -0.454 1.265"}, "MgC18H40N2Si2 (the monomer)": {"search": "The learned potential OrbMol-v2 relaxed 56 shaken starts, with its groups turned and its ligands swung about the metal. DFT relaxed the shape that it has in the crystal's start, and the potential's lowest. The second ended lower, by 8.9 kJ/mol.", "net_unpaired_electrons": 0, "ligand_atoms_at_bonding_distance": "Mg has 2 N", "dipole_D": 0.46, "symmetry_within_0.3_Å": {"symmetry_number": 2, "is_chiral": true}, "lowest_modes_cm-1": "9 20 21 30 30 32 36 51 56 59 73 100", "structure_Å": "Si 0.395 2.795 -1.305; Si -1.846 -2.056 1.426; Mg -0.159 0.081 0.013; N 0.747 1.788 0.042; N -1.011 -1.654 -0.020; C 2.851 2.009 3.826; C -0.469 -3.222 -4.026; C 3.524 1.294 2.651; C 2.084 3.246 3.349; C 0.651 -3.420 -3.001; C -1.845 -3.368 -3.369; C 2.511 0.951 1.554; C 1.067 2.880 2.263; C 0.485 -2.477 -1.805; C -1.997 -2.407 -2.185; C 1.720 2.172 1.061; C -0.890 -2.595 -1.131; C -0.866 1.812 -2.328; C 1.906 3.138 -2.383; C -0.367 4.465 -0.862; C -1.652 -0.531 2.539; C -3.689 -2.400 1.202; C -1.104 -3.546 2.316; H 3.601 2.287 4.585; H 2.145 1.313 4.319; H -0.384 -2.210 -4.466; H -0.359 -3.938 -4.857; H 4.304 1.952 2.224; H 4.039 0.381 2.995; H 1.578 3.736 4.197; H 2.803 3.984 2.944; H 1.638 -3.271 -3.470; H 0.630 -4.464 -2.637; H -1.968 -4.409 -3.014; H -2.645 -3.193 -4.107; H 1.784 0.210 1.960; H 3.010 0.473 0.692; H 0.301 2.199 2.683; H 0.528 3.775 1.910; H 1.272 -2.653 -1.051; H 0.605 -1.427 -2.160; H -1.949 -1.360 -2.545; H -2.982 -2.526 -1.704; H 2.470 2.880 0.635; H -0.969 -3.644 -0.761; H -1.783 1.562 -1.762; H -1.198 2.405 -3.196; H -0.446 0.877 -2.740; H 2.692 3.659 -1.812; H 1.653 3.775 -3.247; H 2.341 2.200 -2.766; H 0.336 5.074 -0.269; H -0.621 5.045 -1.766; H -1.285 4.342 -0.266; H -2.206 -0.672 3.481; H -2.057 0.392 2.084; H -0.601 -0.343 2.827; H -4.183 -2.599 2.168; H -4.201 -1.549 0.725; H -3.850 -3.285 0.563; H -1.143 -4.448 1.683; H -0.047 -3.368 2.574; H -1.648 -3.777 3.246"}}}, "doubts": ["Some of these results are doubtful; see the notes after them."], "notes_on_the_results": {"doubts": ["Free MgC18H40N2Si2 (the monomer) has 1 mode under 15 cm⁻¹ in size. Unless it's only a group's turning, such a mode swings too far in the harmonic model, and each may overstate the pressure two to four times."]}, "run_times": ["r²SCAN single point on a molecule, to choose its spin, in VASP (126 atoms): 83 s on 32 vCPUs (AMD EPYC).", "rev-vdW-DF2 relaxation of a crystal and its cell in VASP (126 atoms): 578 s on 16 vCPUs (Intel Xeon).", "rev-vdW-DF2 force constants of a crystal by finite differences in VASP, 10 runs (252 atoms): 2,288 to 3,157 s each on 32 vCPUs (AMD EPYC, Intel Xeon).", "phonons and free energies from the force constants, in Phonopy (126 atoms): 6 s on 4 vCPUs (AMD EPYC).", "single points on a crystal, up to r²SCAN+rVV10, in VASP (126 atoms): 884 s on 16 vCPUs (AMD EPYC).", "single points on a crystal, up to PBE0, in VASP (126 atoms): 2,098 s on 32 vCPUs (AMD EPYC).", "rev-vdW-DF2 single point on a molecule in its crystal's shape, in VASP (126 atoms): 453 s on 32 vCPUs (Intel Xeon).", "a search of a molecule's shapes, with the learned potential OrbMol-v2, 3 runs (63 to 126 atoms): 200 to 1,037 s each on 8 vCPUs (AMD EPYC, Intel Xeon).", "rev-vdW-DF2 relaxation of a molecule in VASP, 2 runs (126 atoms): 1,018 to 1,866 s each on 32 vCPUs (AMD EPYC, Intel Xeon).", "rev-vdW-DF2 force constants of a molecule by finite differences in VASP, 54 runs (126 atoms): 1,404 to 2,895 s each on 32 vCPUs (AMD EPYC, Intel Xeon).", "single points on a molecule, up to r²SCAN+rVV10, in VASP (126 atoms): 789 s on 32 vCPUs (Intel Xeon).", "single points on a molecule, up to PBE0, in VASP (126 atoms): 2,747 s on 32 vCPUs (AMD EPYC).", "r²SCAN single point on a molecule, to choose its spin, in VASP (63 atoms): 70 s on 16 vCPUs (Intel Xeon).", "rev-vdW-DF2 relaxation of a molecule in VASP, 2 runs (63 atoms): 761 to 1,651 s each on 16 vCPUs (AMD EPYC).", "rev-vdW-DF2 force constants of a molecule by finite differences in VASP, 7 runs (63 atoms): 1,761 to 2,730 s each on 16 vCPUs (AMD EPYC, Intel Xeon).", "single points on a molecule, up to r²SCAN+rVV10, in VASP (63 atoms): 636 s on 16 vCPUs (Intel Xeon).", "single points on a molecule, up to PBE0, in VASP (63 atoms): 994 s on 16 vCPUs (Intel Xeon)."]}